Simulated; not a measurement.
{"step": "O2* → 2 O*", "face": "θ-CuAl₂(101)", "about": "Part of a network of reactions for the thermal atomic layer deposition of CuAl2 on itself. The slab was cut from the crystal at rev-vdW-DF2's lattice (a = 6.044, c = 4.870 Å), and is 6.3 Å thick, with its lowest 42% of atoms held and Al and Cu outermost. In rev-vdW-DF2 its surface energy is 20% above that of the lowest face that was tried, (001), at chemical potentials midway between those of the film's equilibria with its two neighbouring solids. In rev-vdW-DF2's tests of this slab with Cl, CO and an adatom, a finer k-mesh than the energies' moved an energy of adsorption by up to 0.03 eV (2.5%), a wider cell (where the site was the same) by 0.01 eV (1.1%), and more held layers by 0.11 eV (10.4%), where the percentages are of those energies' mean size. By rev-vdW-DF2's static energies this ending would take up more Al even at the film's Al-poor limit, so a lone fragment here binds to a face that would probably be partly covered. The film is taken to be this form of the crystal, though it may grow in another, or be amorphous.", "method": "Plane-wave PAW DFT in our DFT code. rev-vdW-DF2 made the structures and vibrations, from starts that learned potentials proposed, and r²SCAN+rVV10, optB88-vdW and RPBE are single points on those structures. optB88-vdW is close kin to rev-vdW-DF2, so their agreement shows little, and RPBE has no dispersion, so it binds large fragments too weakly. A star marks what is adsorbed. Each fragment is alone in its cell on a clean face, where a film that grows is crowded and rough. Energies are electronic, with no zero-point energy unless they say so. The slab is Al48Cu24, with its lowest 30 atoms held, in a cell of 1.41 nm² by 20 Å, with a dipole correction. Its k-mesh is 2×2 shifted for structures and 3×3 shifted for energies, which are extrapolated from a Gaussian smearing of 0.2 eV. Each energy had a search for lower electronic states. rev-vdW-DF2's also tested for a magnet, and the other methods have spin only where it found one. Wavenumbers are with the slab held still, so by the reduced mass the stretch of a bond to one of its atoms is too low, by up to about half where that atom is much the lighter. Reactants and products are each at their lowest found, and apart, from runs that aren't among those timed here. For a metal complex that any cycle doses, a whole silane, H2, O2, O3 and N2O, that is only among the forms in which it lands from the gas. Free molecules and solids were relaxed in rev-vdW-DF2 too, in cells and meshes of their own, and each method has one cutoff for them and the slab. Atoms count as bonded within 1.22 times the sum of their covalent radii plus 0.1 Å, and hollows of different stacking aren't told apart.", "search": "The learned potential PET-MAD began 18 scans and 40 guesses with the bonds half made, and refined the lowest, which it also tried at 24 other places. Another learned potential climbed from 32 copies of the lowest tops. DFT tried 2 of the lowest paths, and a lower one may exist. Moves between sites and conformers are taken to be faster than the step. One calculator jumped between all these structures, which is the likely cause of any warning on its trajectory's energy.", "known_errors": ["Against 15 barriers of small molecules on Ru, Rh, Ir and NiAl, derived from measurements (three are those of functionals that match molecular beams, one of them RPBE), the mean absolute error was 0.41 eV (46% of the mean size) in rev-vdW-DF2, 0.50 (55%) in r²SCAN+rVV10, 0.35 (39%) in optB88-vdW and 0.16 (18%) in RPBE. On average rev-vdW-DF2 put the 7 from the gas 0.56 eV (77%) too low, the 5 splittings on the surface 0.29 eV (31%) too low and the 3 recombinations 0.28 eV (22%) too high. In rev-vdW-DF2, 29 differences between them of over 0.2 eV (0.87 on average) were 58% off, and 86% had the right sign. So rev-vdW-DF2 missed our pass mark (0.2 eV and 25%, with differences under 50% off and 85% right in sign). RPBE met it. Trends between faces are barely tested. No measured case had a halogen, a precursor or a large ligand, or was on Mo or a silicide.", "A random 162 steps were searched again on PET-MAD alone, about three times as hard and from another seed. In rev-vdW-DF2 its top was over 0.1 eV lower (about 14% of a typical barrier) in 24, and that much higher in 11. Only 10 of the lower ones were converged saddles that lead to the products, and those were at most 0.5 eV lower.", "As a test of the program alone, VASP made r²SCAN+rVV10 single points on the same structures for 1099 steps of smaller fragments without spin. Its barriers differed from our DFT code's by a mean 0.004 eV (0.6% of their mean size), and by at most 0.03."], "outcome": "The top is a saddle that was converged on DFT's forces, with a negative curvature along its mode. DFT relaxations from its two sides gave the structures before and after it. Those could stop at 0.05 eV/Å, so either may be a shelf and no true minimum.", "top_above_the_reactants_eV": {"rev-vdW-DF2": 0.05, "r²SCAN+rVV10": 0.14, "optB88-vdW": 0.03, "RPBE": 0.07, "range": "0.11 eV, of values near zero (0.11 eV without RPBE)"}, "top_above_the_free_molecule_eV": {"rev-vdW-DF2": -3.01, "r²SCAN+rVV10": -2.87, "optB88-vdW": -3.19, "RPBE": -2.27, "range": "0.92 eV, 32% of their mean size (0.32 eV without RPBE)", "signs": "agree"}, "reaction_energy_eV": {"rev-vdW-DF2": -5.11, "r²SCAN+rVV10": -5.41, "optB88-vdW": -5.31, "RPBE": -4.46, "range": "0.95 eV, 19% of their mean size (0.30 eV without RPBE)", "signs": "agree"}, "rates": {"about": "By transition-state theory, at kT/h over the highest in free energy of the top and the two sides, with no tunnelling, diffusion or count of equivalent paths. Where two fragments meet, a constant is per site, and is to be multiplied by both coverages. The adsorbate's atoms vibrate harmonically on a rigid slab, with imaginary modes and those under 50 cm⁻¹ raised to that, which understates the entropy of what is loosely bound.", "°C": [200, 300, 400], "forward": {"rev-vdW-DF2_zero_point_change_to_the_top_eV": -0.03, "rev-vdW-DF2_prefactor_over_the_top_at_300_°C_per_s": "1.2e+13", "log10_rate_constant_per_s": {"rev-vdW-DF2": [12.8, 12.9, 13.0], "r²SCAN+rVV10": [11.9, 12.1, 12.3], "optB88-vdW": [13.0, 13.1, 13.1], "RPBE": [12.7, 12.8, 12.8], "range": [1.1, 1.0, 0.8], "range_without_RPBE": [1.1, 1.0, 0.8]}}, "backward": {"rev-vdW-DF2_zero_point_change_to_the_top_eV": -0.06, "rev-vdW-DF2_prefactor_over_the_top_at_300_°C_per_s": "3.8e+13", "log10_rate_constant_per_s": {"rev-vdW-DF2": [-40.9, -31.3, -24.6], "r²SCAN+rVV10": [-45.1, -34.8, -27.5], "optB88-vdW": [-42.9, -32.9, -25.9], "RPBE": [-34.1, -25.7, -19.8], "range": [11.0, 9.1, 7.7], "range_without_RPBE": [4.2, 3.5, 2.9]}}, "from_the_gas": {"about": "Of an ideal gas that is trapped at every collision, and then either leaves or takes this step, on 15 sites a nm².", "collisions_per_site_and_s_at_10_Pa": [14000.0, 13000.0, 12000.0], "log10_chance_per_collision": {"rev-vdW-DF2": [0.0, 0.0, 0.0], "r²SCAN+rVV10": [0.0, 0.0, 0.0], "optB88-vdW": [0.0, 0.0, 0.0], "RPBE": [0.0, 0.0, 0.0], "range": [0.0, 0.0, 0.0], "range_without_RPBE": [0.0, 0.0, 0.0]}}}, "in_rev-vdW-DF2": {"apart": {"O2*": "O to 1 Al and 1 Cu; O to 1 Al", "O*": "O to 3 Al"}, "along_the_path": {"before": {"eV_against_the_top_on_the_structures_mesh": -0.05, "parting_O1–O2_Å": 1.53, "bonded": "O to 1 Al and 1 Cu; O to 1 Al"}, "top": {"eV_against_the_top_on_the_structures_mesh": 0.0, "parting_O1–O2_Å": 1.69, "bonded": "O to 1 Al and 1 Cu; O to 1 Al"}, "after": {"eV_against_the_top_on_the_structures_mesh": -5.2, "parting_O1–O2_Å": 2.98, "bonded": "O to 3 Al; O to 2 Al and 1 Cu"}}, "at_the_top": {"bonds_to_the_slab_Å": {"O1–Al(s)": [1.81], "O1–Cu(s)": [1.98], "O2–Al(s)": [1.76]}, "bader_charge_e": -1.86, "bader_charges_e": {"O1": -0.92, "O2": -0.94}, "work_function_eV": {"clean": 4.6, "with_it": 4.95}, "d_band_centre_of_the_bonded_atoms_when_clean_eV": -3.3, "largest_move_of_a_slab_atom_Å": 0.61, "wavenumbers_cm-1": "375i 92 161 341 498 552", "structure_Å": "O1 0.00 0.00 0.95; O2 -0.87 1.41 1.31; Al(s) 1.01 0.75 -0.34; Cu(s) -0.98 -1.17 -0.30; Al(s) -2.00 1.66 -0.01"}}, "doubts": ["Some of these results are doubtful; see the notes after them."], "notes_on_the_results": {"doubts": ["On PET-MAD the molecule broke as it landed in 33 of 40 tries, so it probably also has a faster way to split than this one."]}, "run_times": ["a search for a fragment's poses with the learned potential PET-MAD (74 atoms): 332 s on 16 vCPUs (AMD EPYC).", "a search for a step's saddles with the learned potential PET-MAD (74 atoms): 801 s on 16 vCPUs (Intel Xeon).", "rev-vdW-DF2 search for a saddle and its ends in our DFT code, with the learned potential PET-MAD choosing the steps, 2 runs (74 atoms): 648 to 1,046 s each on 16 vCPUs (Intel Xeon).", "rev-vdW-DF2 relaxation of a slab in our DFT code (72 atoms): 53 s on 16 vCPUs (Intel Xeon).", "rev-vdW-DF2 single point on a slab in our DFT code, with a search for lower electronic states, 3 runs (72 to 74 atoms): 13 to 301 s each on 16 vCPUs (AMD EPYC, Intel Xeon).", "r²SCAN+rVV10 single point on a slab in our DFT code, with a search for lower electronic states, 2 runs (72 to 74 atoms): 148 to 149 s each on 16 vCPUs (Intel Xeon).", "optB88-vdW single point on a slab in our DFT code, with a search for lower electronic states, 2 runs (72 to 74 atoms): 34 to 81 s each on 16 vCPUs (AMD EPYC, Intel Xeon).", "RPBE single point on a slab in our DFT code, with a search for lower electronic states, 2 runs (72 to 74 atoms): 23 to 50 s each on 16 vCPUs (AMD EPYC, Intel Xeon).", "searches for saddles and their ends with a learned potential, and not DFT (74 atoms): 15 s on one shared H100.", "rev-vdW-DF2 force constants of an adsorbate by finite differences in our DFT code (74 atoms): 150 s on 16 vCPUs (AMD EPYC)."]}